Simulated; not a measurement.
{"formula": "FeCo2B", "space_group": "Pnma", "property": "lattice thermal conductivity", "of": {"temperature_K": 600}, "method": {"name": "the phonons' Boltzmann equation with three-phonon, four-phonon and isotope scattering but none by electrons or spins, and wave-like tunnelling between branches, on forces from r²SCAN", "program": "The DFT code, phono3py 4.13 and FourPhonon 1.3, with our own scripts for the force constants", "known_error": "In our test on six metals, against the lattice's part in published calculations that have the electrons' scattering, three came within 15% and three were about 2 to 4 times too high, and four carbides and nitrides that we checked for their high values were 4 to 9 times too high."}, "notes": ["The crystal is taken as perfectly ordered, and any mixing of its elements on one kind of site, as in a solid solution, would usually lower the conductivity, and greatly if their masses differ widely.", "The conductivity is a mean over directions, for the perfect lattice as it is at 0 K, whether or not that survives to this temperature.", "The force constants were fitted to the forces in 86 randomly displaced supercells, without the long-range forces of Born charges, which need a gap.", "The forces are those of the ferromagnetic state that was calculated, at 0 K. Heat that the spins carry is left out, and so is their scattering of phonons. That scattering would lower the lattice's part, above all where the spins are disordered.", "In r²SCAN the crystal has no gap, or one of under 0.1 eV. Heat that electrons carry, which is most of a good metal's, is left out, and so is their scattering of phonons. In our test, InAs, InSb and black phosphorus, whose calculated gaps are under 0.1 eV, came within 13% of their measured conductivities. Cu, TiC and θ-TaN came within 15% of the lattice's part in published calculations that have that scattering, but W was 4 times as high. Al was about 2 to 3.5 times as high as published even without it. TiN, HfN, TaC and NbC, which were checked for their high values, were 4 to 9 times as high as published lattice parts.", "The strongest bonds set the cubic forces' share, which says little of a loosely held atom.", "The carriers' medians are weighted by the heat that each mode carries, and that of the free path needn't be the product of the other two. These medians follow whichever modes still carry the heat, so more scattering can raise them.", "Branches are counted from the lowest at each wavevector.", "The phonons' mesh has 441 wavevectors, and a listed mode's share of the heat is that of all its equivalent wavevectors together. The modes nearest Γ also stand for the longer waves that the mesh misses, so their shares, and those of the lowest frequencies, depend on the mesh.", "Tunnelling between branches is in the conductivity, and is left out of the shares of the heat and of the medians.", "The grains' walls are taken to scatter every phonon. The values by axis within one grain have the bulk crystal's tunnelling.", "The heat capacity and the diffusivity too are the vibrations' alone.", "The supercells' electrons are smeared by 0.2 eV, which weakens any anomaly that comes from the Fermi surface.", "Wavevectors q are in the reciprocal axes of the conventional cell.", "The remaining notes are on the crystal's structure and ground state.", "r²SCAN puts the magnetic metals Cr, Fe and Co too low in energy beside many of their compounds, so one that has been made can seem unstable, most of all where that element is among its competing phases.", "r²SCAN can give a metal moments that are too large, or that the real one lacks, and can choose the wrong order."], "structure": {"cell": {"a": 5.256, "b": 6.523, "c": 4.44}, "sites": [["Fe", "4c", 0.0196, 0.25, 0.1226], ["Co", "8d", 0.1785, 0.0523, 0.656], ["B", "4c", 0.3886, 0.25, 0.9203]], "relaxed_in": "r²SCAN", "starting_structure": "a calculated one from the Materials Project"}, "values": {"conductivity_W_per_m_K": 4.7, "conductivity_by_axis_W_per_m_K": {"a": 4.7, "b": 5.4, "c": 3.9}, "isotopically_pure_conductivity_W_per_m_K": 4.7, "conductivity_in_100_nm_grains_W_per_m_K": 3.9, "conductivity_by_axis_within_one_100_nm_grain_W_per_m_K": {"a": 4.0, "b": 4.5, "c": 3.4}, "frequency_below_which_heat_is_carried_in_100_nm_grains_cm-1": {"50%": 110, "90%": 217}, "percent_of_heat_by_the_lowest_three_branches_in_100_nm_grains": 56, "lattice_thermal_diffusivity_mm2_per_s": 1.1, "isochoric_heat_capacity_MJ_per_m3_K": 4.14, "heat_carriers": {"median_free_path_nm": 12, "median_speed_km_per_s": 3.3, "median_lifetime_ps": 3.4, "percent_of_heat_capacity_that_carries_half_the_heat": 1.1}, "frequency_below_which_heat_is_carried_cm-1": {"50%": 98, "90%": 210}, "percent_of_heat_by_frequency_cm-1": {"0 to 75": 32, "75 to 100": 20, "100 to 125": 10, "125 to 150": 9, "150 to 175": 8, "175 to 200": 8, "200 to 225": 6, "225 to 250": 3, "over 250": 4}, "percent_of_heat_by_branch": {"1": 16, "2": 20, "3": 26, "4": 6, "5": 2, "6": 2, "7 to 48": 29}, "modes_that_carry_the_most_heat": [{"branch": 3, "at": "q = (1/7, 1/7, 0)", "equivalent_wavevectors": 4, "frequency_cm-1": 85, "speed_km_per_s": 7.0, "lifetime_ps": 7.3, "percent_of_heat": 3.3}, {"branch": 3, "at": "q = (1/7, 1/7, 1/9)", "equivalent_wavevectors": 8, "frequency_cm-1": 98, "speed_km_per_s": 6.3, "lifetime_ps": 4.8, "percent_of_heat": 3.1}, {"branch": 3, "at": "q = (0, 1/7, 0)", "equivalent_wavevectors": 2, "frequency_cm-1": 51, "speed_km_per_s": 6.8, "lifetime_ps": 13, "percent_of_heat": 2.7}, {"branch": 3, "at": "q = (1/7, 0, 0)", "equivalent_wavevectors": 2, "frequency_cm-1": 57, "speed_km_per_s": 6.2, "lifetime_ps": 12, "percent_of_heat": 2.6}, {"branch": 3, "at": "q = (0, 1/7, 1/9)", "equivalent_wavevectors": 4, "frequency_cm-1": 73, "speed_km_per_s": 6.3, "lifetime_ps": 7.3, "percent_of_heat": 2.5}, {"branch": 3, "at": "q = (0, 0, 1/9)", "equivalent_wavevectors": 2, "frequency_cm-1": 56, "speed_km_per_s": 6.5, "lifetime_ps": 10, "percent_of_heat": 2.4}, {"branch": 3, "at": "q = (1/7, 0, 1/9)", "equivalent_wavevectors": 4, "frequency_cm-1": 82, "speed_km_per_s": 6.2, "lifetime_ps": 4.9, "percent_of_heat": 1.8}, {"branch": 4, "at": "q = (1/7, 2/7, 1/9)", "equivalent_wavevectors": 8, "frequency_cm-1": 129, "speed_km_per_s": 5.8, "lifetime_ps": 3.8, "percent_of_heat": 1.8}], "heat_capacity_weighted_anharmonic_linewidth_percent_of_frequency": 1.9, "cubic_forces_at_classical_thermal_displacements_percent_of_harmonic": 21, "four_phonon_percent_of_heat_carrying_phonons_scattering": 11, "tunnelling_percent_of_conductivity": 8}, "ground_state": {"method": "r²SCAN", "program": "dft", "energy_above_hull_meV_per_atom": 74, "magnetic_order": "ferromagnetic"}, "notes_on_the_results": {"notes": ["The conductivity would be 14% higher without four-phonon scattering, and unchanged in the relaxation-time approximation.", "Our own correction for the longest sound waves, which phono3py's mesh samples poorly, gives 11% of the conductivity.", "Tunnelling isn't calculated again for the mean values without four-phonon scattering, with one isotope of each element and in grains, but is held at 0.37 W/(m K).", "By the fitted force constants, the lowest optical mode at Γ is 137 cm⁻¹, moving the atoms mostly along c, with 97% of its kinetic energy on Co; and the lowest mode of the waves that double the cell, at q = (0, 1/2, 0), is 82 cm⁻¹, moving the atoms mostly along c, with 66% of its kinetic energy on Co and 29% on Fe.", "A separate calculation of its harmonic spectrum, by frozen waves, found no imaginary mode at its own wavevectors."]}, "run_times": {"this_property": ["Drawing of randomly displaced supercells: 3 s on 4 vCPUs (AMD EPYC).", "r²SCAN single point, 90 runs (spin-polarised): from 59 s (48 atoms, 36 k-points) to 5.9 min (80 atoms, 3×3×3 k-mesh) on 16 vCPUs (AMD EPYC), summing to 3.6 h.", "phono3py and FourPhonon, phonon Boltzmann transport with three-phonon scattering and randomly sampled four-phonon processes, after a fit of force constants to given forces (16 atoms, 441 three-phonon q-points): 2.7 min on 16 vCPUs (AMD EPYC).", "Together these used 58 vCPU-hours."]}}